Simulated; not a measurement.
{"formula": "ErRe2", "space_group": "P6_3/mmc", "property": "orbital make-up of the electronic states", "method": {"name": "r²SCAN, with Löwdin's projections of the states", "program": "our DFT code", "known_error": "In our tests on 61 crystals, our DFT code and VASP agreed within 0.05 eV on a centre and 1 point on a share nine times in ten, but another choice of orbitals often changes a share by 10 to 60% of itself, and typically moves a centre by 0.1 eV, or by 0.3 for an early metal's d and 0.7 for a metal's p."}, "notes": ["Our DFT code projects the states on free atoms' orbitals, made orthogonal by Löwdin's method, and our own script averages over energy, so counts and shares are approximate.", "A shell's centre is the mean energy of the middle 80% of its filled states, over all its element's atoms, and its marks are the means around their 10% and 90% points. Its count includes its share of the bonds, so a formally empty shell has one too.", "Energies are from the Fermi level, and states are counted down to −12 eV, or −17 for Er 5d. A shell may have gaps between its marks, so its centre is a mean and needn't be a level. Weight in a distant band can pull a mark far out, and the centre too.", "Densities of states are of both spins, and are converged to about 5%, except beside narrow peaks and in dips. Those at the Fermi level are averaged over about 0.1 eV, so beside a steep edge they take in its tail.", "The rest of the states lies in shells that aren't named, such as most elements' outer s, or in no orbital, as between the atoms. Most metals' empty p shells aren't projected on, so their neighbours' counts and shares take in part of that weight.", "The d shell of Er is wide enough to take in part of the neighbours' states, so its weight in the filled states and at the Fermi level can be too high.", "These states are calculated without spin–orbit coupling, which would split Re 5d.", "The remaining notes are on the crystal's structure and ground state.", "Er is calculated as trivalent, with its 4f electrons held in the core, so their moment and levels are left out. Its PAW file is pslibrary's, regenerated with an added f projector that was set by agreement with VASP.", "The ground state's values with spin–orbit coupling are our DFT code's without it, plus the changes that VASP finds in r²SCAN, since our DFT code can't add it with our PAW files that hold 4f electrons in the core."], "structure": {"cell": {"a": 5.371, "c": 8.753}, "sites": [["Er", "4f", "1/3", "2/3", 0.0617], ["Re", "2a", 0, 0, 0], ["Re", "6h", 0.829, 0.658, 0.25]], "relaxed_in": "r²SCAN", "starting_structure": "a calculated one from the Materials Project"}, "values": {"filled_shells": {"Er 5d": {"electrons_per_atom": 2.2, "centre_eV": -2.39, "lower_mark_eV": -5.0, "upper_mark_eV": -0.6}, "Re 5d": {"electrons_per_atom": 5.9, "centre_eV": -2.82, "lower_mark_eV": -4.9, "upper_mark_eV": -0.9}}, "states_at_the_fermi_level_per_eV_per_atom": 0.7, "mean_states_per_eV_per_atom_in_ranges_from_the_fermi_level": {"−1.5 to 0 eV": 0.8, "−0.3 to 0 eV": 0.49, "0 to 0.3 eV": 0.82, "0 to 1.5 eV": 0.84}, "shares_at_the_fermi_level_percent": {"Re 5d": 71, "Er 5d": 17, "the rest": 11}, "states_at_the_fermi_level_per_eV_per_atom_of_its_element": {"Er 5d": 0.36, "Re 5d": 0.75}}, "ground_state": {"method": "r²SCAN", "program": "our DFT code", "energy_above_hull_meV_per_atom": 0, "magnetic_order_without_4f_moments": "none"}, "notes_on_the_results": {"notes": ["Within 1.5 eV of the Fermi level the density of states, per eV and atom and averaged over about 0.1 eV, is highest (1.09) at the lower end of that range. Within 1.5 eV of the Fermi level it is lowest (0.41) at −0.25 eV."]}, "run_times": {"this_property": ["Our DFT code, r²SCAN single point with density of states (12 atoms, 256 k-points, 1,568-point k-mesh for the density of states): 19 s on 16 vCPUs (AMD EPYC)."]}}